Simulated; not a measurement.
{"formula": "Bi7Ta3O18", "space_group": "P1", "property": "spontaneous polarisation and its reversal", "method": {"name": "r²SCAN, by the Berry phase along a path from a relaxed non-polar structure, at 0 K", "program": "The DFT code, with our own scripts for that structure, the path, the branch and the barrier", "known_error": "In our tests on 22 ferroelectric phases, the polarisation at 0 K was typically 28% from the one measured at finite temperature and usually too high, by half or more in all five with barriers under 5 meV per atom. At worst it was 6.6 times the measured one in SrBi₂Ta₂O₉ and 3.5 times in Sn₂P₂S₆, or 1.9 and 2.3 times other published values, which we took up only after seeing those misses. No measurement tests the barrier or the field."}, "notes": ["The polarisation is the change from the reference, a non-polar structure halfway to the reversed crystal, on the one branch that the Berry phase follows over 7 points of a path from there to the crystal, which are interpolated and not relaxed. It is the charge that this route carries, and one that moves other atoms, or turns whole molecules, can give another size or the opposite sign.", "The components add as vectors along the cell's oblique axes, and so aren't projections.", "The reference was relaxed with its symmetry held, and is given with its own axes, origin and order of sites.", "The shifts of the crystal's sites run from the reference to the crystal, and are measured from the mean of the O atoms.", "The ideal field comes from the path's steepest slope of the energy against the polarisation, with the whole crystal turning over at once. Real crystals switch at far lower fields, by moving the walls between domains, if they don't break down first.", "Where a cation has a lone pair, as Pb, Bi and Sn can, r²SCAN can greatly overstate the polar distortion, as it did in PbTiO₃ and Sn₂P₂S₆.", "The values leave out spin–orbit coupling.", "The remaining notes are on the crystal's structure and ground state.", "With spin–orbit coupling a gap in r²SCAN is usually too narrow, so it needn't be nearer the real one than the gap without."], "caution": "Some of these results are doubtful; see the notes after them.", "values": {"spontaneous_polarisation_μC_per_cm2": 9.7, "switching_barrier_upper_bound_meV_per_atom": 1.9, "polar_well_depth_upper_bound_meV_per_atom": 1.2, "ideal_switching_field_upper_bound_MV_per_cm": 7.2, "its_components_along_the_axes_μC_per_cm2": {"a": -3.7, "b": -0.1, "c": 8.7}, "quanta_between_branches_μC_per_cm2": {"a": 13.0, "b": 14.9, "c": 32.6}, "shifts_along_the_polarisation_Å": {"Bi1": -0.06, "Bi2": 0.04, "Bi3": 0.04, "Bi4": 0.57, "Bi5": -0.05, "Bi6": 0.0, "Bi7": 0.18, "Bi8": 0.18, "Bi9": -0.01, "Bi10": -0.01, "Bi11": 0.1, "Bi12": 0.07, "Bi13": 0.08, "Bi14": 0.07, "Ta1": 0.08, "Ta2": 0.11, "Ta3": 0.14, "Ta4": 0.06, "Ta5": -0.08, "Ta6": -0.14, "O1": -0.3, "O2": -0.03, "O3": -0.06, "O4": 0.08, "O5": 0.05, "O6": 0.07, "O7": 0.07, "O8": 0.07, "O9": 0.1, "O10": 0.07, "O11": 0.09, "O12": 0.01, "O13": 0.08, "O14": 0.15, "O15": 0.09, "O16": 0.03, "O17": 0.01, "O18": 0.06, "O19": 0.07, "O20": 0.1, "O21": -0.27, "O22": -0.28, "O23": 0.13, "O24": 0.05, "O25": 0.11, "O26": 0.1, "O27": -0.25, "O28": -0.19, "O29": -0.16, "O30": 0.05, "O31": -0.13, "O32": -0.09, "O33": 0.09, "O34": 0.14, "O35": -0.25, "O36": 0.11}, "reference_band_gap_eV": 2.86, "reference_energy_above_the_crystal_meV_per_atom": 1.2, "reference_structure": {"space_group": "C2/m", "cell": {"a": 32.289, "b": 7.612, "c": 6.66, "beta": 93.67}, "sites": [["Bi", "4i", 0.0514, 0, 0.1481], ["Bi", "4i", 0.1467, 0, 0.819], ["Bi", "4i", 0.2482, 0, 0.5235], ["Bi", "4i", 0.3387, 0, 0.1873], ["Bi", "4i", 0.4441, 0, 0.9039], ["Bi", "8j", 0.1454, 0.2476, 0.3386], ["Ta", "4e", 0.25, 0.25, 0], ["Ta", "8j", 0.0563, 0.2498, 0.6154], ["O", "4h", 0, 0.2228, 0.5], ["O", "4i", 0.0686, 0, 0.5549], ["O", "4i", 0.1159, 0, 0.1638], ["O", "4i", 0.1689, 0, 0.5077], ["O", "4i", 0.2652, 0, 0.9595], ["O", "4i", 0.3169, 0, 0.5117], ["O", "4i", 0.3811, 0, 0.9291], ["O", "4i", 0.4516, 0, 0.3315], ["O", "8j", 0.0515, 0.198, 0.8924], ["O", "8j", 0.0719, 0.2888, 0.3142], ["O", "8j", 0.1191, 0.2903, 0.642], ["O", "8j", 0.1902, 0.2038, 0.921], ["O", "8j", 0.2396, 0.2012, 0.2851]]}}, "structure": {"cell": {"a": 6.655, "b": 7.613, "c": 16.687, "alpha": 103.15, "beta": 94.23, "gamma": 90.06}, "sites": [["Bi", "1a", 0, 0, 0], ["Bi", "1a", 0.0025, 0.4811, 0.9764], ["Bi", "1a", 0.132, 0.0336, 0.5845], ["Bi", "1a", 0.1297, 0.5413, 0.6197], ["Bi", "1a", 0.2998, 0.9045, 0.7992], ["Bi", "1a", 0.3573, 0.3889, 0.7959], ["Bi", "1a", 0.4681, 0.7556, 0.016], ["Bi", "1a", 0.4751, 0.2534, 0.0173], ["Bi", "1a", 0.6162, 0.8046, 0.616], ["Bi", "1a", 0.6292, 0.2927, 0.5884], ["Bi", "1a", 0.669, 0.0984, 0.2009], ["Bi", "1a", 0.7206, 0.5939, 0.1897], ["Bi", "1a", 0.9013, 0.7033, 0.4116], ["Bi", "1a", 0.9587, 0.2159, 0.4048], ["Ta", "1a", 0.1915, 0.8427, 0.188], ["Ta", "1a", 0.1952, 0.341, 0.1902], ["Ta", "1a", 0.418, 0.4611, 0.4167], ["Ta", "1a", 0.4237, 0.9566, 0.4119], ["Ta", "1a", 0.828, 0.6462, 0.7936], ["Ta", "1a", 0.8334, 0.1417, 0.7908], ["O", "1a", 0.1228, 0.579, 0.7598], ["O", "1a", 0.1276, 0.1781, 0.7781], ["O", "1a", 0.1179, 0.505, 0.434], ["O", "1a", 0.1239, 0.9272, 0.4443], ["O", "1a", 0.1348, 0.5978, 0.2007], ["O", "1a", 0.1625, 0.3143, 0.0606], ["O", "1a", 0.1655, 0.739, 0.0616], ["O", "1a", 0.2421, 0.0777, 0.1605], ["O", "1a", 0.2882, 0.8222, 0.6656], ["O", "1a", 0.303, 0.9275, 0.2993], ["O", "1a", 0.3086, 0.9812, 0.9652], ["O", "1a", 0.3179, 0.3677, 0.2978], ["O", "1a", 0.316, 0.4717, 0.9347], ["O", "1a", 0.333, 0.3243, 0.6473], ["O", "1a", 0.3575, 0.2192, 0.4375], ["O", "1a", 0.4568, 0.9779, 0.5372], ["O", "1a", 0.4601, 0.563, 0.5369], ["O", "1a", 0.4711, 0.6983, 0.3952], ["O", "1a", 0.4912, 0.3664, 0.156], ["O", "1a", 0.4913, 0.7872, 0.1577], ["O", "1a", 0.5472, 0.1005, 0.8026], ["O", "1a", 0.553, 0.7032, 0.8035], ["O", "1a", 0.6449, 0.0378, 0.0725], ["O", "1a", 0.6947, 0.0068, 0.4012], ["O", "1a", 0.6992, 0.4034, 0.4058], ["O", "1a", 0.7378, 0.5294, 0.0644], ["O", "1a", 0.7766, 0.5397, 0.6687], ["O", "1a", 0.7744, 0.1382, 0.6723], ["O", "1a", 0.798, 0.41, 0.8208], ["O", "1a", 0.8812, 0.7813, 0.5385], ["O", "1a", 0.8872, 0.8817, 0.764], ["O", "1a", 0.9038, 0.1604, 0.912], ["O", "1a", 0.9113, 0.8939, 0.197], ["O", "1a", 0.9153, 0.2987, 0.2016], ["O", "1a", 0.9311, 0.7474, 0.9066], ["O", "1a", 0.9693, 0.2572, 0.533]], "relaxed_in": "r²SCAN", "starting_structure": "a measured one from the Crystallography Open Database"}, "ground_state": {"method": "r²SCAN", "program": "dft", "energy_above_hull_meV_per_atom": 3, "magnetic_order": "none"}, "notes_on_the_results": {"notes": ["The path has a hump, 50% of the way from the crystal to the reference. It may be far smaller or absent on a better path, and another route could be easier. Without the hump, the barrier would be the reference's own height.", "The path has a gap at every point that was calculated.", "The search went on to far references, which take a large shear, or a shift of over 1.2 Å for some atom or 0.56 Å as a root mean square. Their paths' values are printed only for comparison, since a real crystal may well not switch by so long a route.", "A far one, in space group P-1, lies 169 meV per atom above the crystal. Its unrelaxed path's barrier is 994 meV per atom, and it carries 107 μC/cm².", "The remaining notes are on the crystal's structure and ground state.", "The ground state's band edges weren't searched for again with spin–orbit coupling, so its gap with that may be too wide.", "Without spin–orbit coupling, a wide gap in r²SCAN of an oxide of Bi is typically within about 10% of the measured edge of absorption."]}, "run_times": {"this_property": ["r²SCAN relaxation, 7 runs (56 atoms): from 18 s (12 k-points, 2 steps) to 1.7 min (12 k-points, 24 steps) on 16 vCPUs (AMD EPYC), summing to 6.9 min.", "r²SCAN single point with band energies, 5 runs (56 atoms, 12 k-points): from 25 s (bands at 15 k-points) to 51 s (bands at 55 k-points) on 16 vCPUs (AMD EPYC), summing to 3.1 min.", "r²SCAN single point with Berry-phase polarisation, 18 runs (56 atoms, 32 k-points): 4.6 to 12 min each on 16 vCPUs (AMD EPYC), summing to 1.9 h.", "The learned potential PET-OMat, screening of polarisation-switching paths (56 atoms, 2 paths): 36 s on 4 vCPUs (Intel Xeon).", "r²SCAN single point, 2 runs (56 atoms): 48 s (50 k-points) and 50 s (60 k-points) on 16 vCPUs (AMD EPYC).", "Together these used 34 vCPU-hours."]}}